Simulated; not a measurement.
{"formula": "Ba3HfNb4O15", "space_group": "P4bm", "property": "band gap", "method": {"name": "HSE06, without phonons or spin–orbit coupling, but for the values that name the coupling", "program": "dft", "known_error": "In our tests on 25 oxides of early transition metals to which it gave 2 to 4 eV, HSE06 missed the measured gap, mostly an edge of absorption, by 0.4 eV on average, and was usually too wide."}, "notes": ["HSE06's band edges were sought on its k-mesh, at points where the ground state's bands lie at or near their edges, and where its own levels pointed to a narrower gap. So a place that symmetry doesn't fix is usually taken from those bands, and is only rough.", "The change that spin–orbit coupling makes to the gap is from HSE06 made self-consistent with it.", "Coordinates of k are in the reciprocal axes of the conventional cell."], "values": {"band_gap_eV": 3.68, "gap_type": "direct", "valence_top_at": "near k = (0.25, 0.08, 0)", "conduction_bottom_at": "near k = (0.25, 0.08, 0)", "least_direct_gap_eV": 3.68, "band_gap_with_spin_orbit_eV": 3.65, "least_direct_gap_with_spin_orbit_eV": 3.65}, "structure": {"cell": {"a": 12.655, "c": 4.063}, "sites": [["Ba", "2a", 0, 0, 0], ["Ba", "4c", 0.168, 0.668, -0.0065], ["Hf", "2b", 0.5, 0, 0.4795], ["Nb", "8d", 0.0757, 0.2137, 0.5189], ["O", "2b", 0.5, 0, 0.9784], ["O", "4c", 0.2818, 0.7818, 0.4785], ["O", "8d", 0.0099, 0.6637, 0.4767], ["O", "8d", 0.0672, 0.8621, 0.479], ["O", "8d", 0.0804, 0.2058, 0.9762]], "relaxed_in": "r²SCAN", "starting_structure": "a calculated one from the Materials Project"}, "ground_state": {"method": "r²SCAN", "program": "dft", "energy_above_hull_meV_per_atom": 25, "band_gap_eV": 2.67, "band_gap_with_spin_orbit_eV": 2.65, "magnetic_order": "none"}, "notes_on_the_results": {"notes": ["The valence bands are as high at Γ, to within 0.01 eV."]}, "run_times": {"this_property": ["HSE06 single point with band energies (46 atoms, 20 k-points, bands at 6 k-points): 74 s on 32 vCPUs (Intel Xeon).", "HSE06 single point with band energies (46 atoms, 6 k-points, bands at 1 k-point): 35 s on 16 vCPUs (AMD EPYC).", "HSE06+SOC single point with band energies (46 atoms, 6 k-points, bands at 1 k-point): 2.1 min on 32 vCPUs (AMD EPYC).", "Together these used 2.0 vCPU-hours."]}}